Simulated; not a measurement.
{"formula": "Cr2CoB2", "space_group": "P4/mbm", "property": "magnetocrystalline anisotropy and orbital moments", "method": {"name": "r²SCAN with spin–orbit coupling, in the projected form, by second variation, summed by tetrahedra, without the spins' canting", "program": "dft", "known_error": "On 20 ferromagnetic metals in our tests, given their measured structures and orders, it had the measured easy direction for 16 and the anisotropy constant within a factor of two for 10, but another order can reverse its sign. r²SCAN has no unique form for spins that can tilt. On 60 random magnets with small cells, in the DFT code but with smearing, older PAW data and coarser k-meshes, the spin–orbit part in its multicollinear form, which we trust less, differed from the projected form's by a median of 21%, and had the other sign for 6."}, "notes": ["The anisotropy is for 0 K, and includes the dipolar energy. We haven't tested the orbital moments against measurements.", "The remaining notes are on the crystal's structure and ground state.", "r²SCAN puts the magnetic metals Cr, Fe and Co too low in energy beside many of their compounds, so one that has been made can seem unstable, most of all where that element is among its competing phases.", "r²SCAN can give a metal moments that are too large, or that the real one lacks, and can choose the wrong order."], "structure": {"cell": {"a": 5.488, "c": 2.973}, "sites": [["Cr", "4g", 0.1735, 0.6735, 0], ["Co", "2b", 0, 0, 0.5], ["B", "4h", 0.3845, 0.8845, 0.5]], "relaxed_in": "r²SCAN", "starting_structure": "a calculated one from the Alexandria database"}, "values": {"anisotropy_constant_MJ_per_m3": -0.33, "anisotropy_energy_meV_per_magnetic_atom": -0.031, "easy_plane_at_right_angles_to": "c", "direction_is_clear_of_the_k_point_error": true, "field_that_turns_it_out_of_the_plane_T": 0.69, "spin_magnetisation_T": 1.21, "orbital_moments_μB": {"spins along c": {"Cr": 0.002, "Co": 0.051}, "spins along a": {"Cr": -0.004, "Co": 0.055}}}, "ground_state": {"method": "r²SCAN", "program": "dft", "energy_above_hull_meV_per_atom": 25, "magnetic_order": "ferromagnetic"}, "notes_on_the_results": {"notes": ["Spin–orbit coupling is added to the collinear state by second variation. In r²SCAN the spin moments within atomic spheres are Cr 1.53, Co 1.72, B −0.12 μB. The magnetic atoms are taken to be those of Cr and Co.", "The spins lie in the plane at right angles to c. Along c they cost 0.0309 meV per magnetic atom more, so K = −0.331 MJ/m³, to within about 0.032 from the k-points and how they are summed.", "In meV per magnetic atom, the energy along a less that along c is made of −0.0264 from spin–orbit coupling in second variation with smearing, −0.0059 from removing the smearing and +0.0015 from the dipolar fields between the atoms (without a sample's shape). Half the change in each element's spin–orbit energy is Cr −0.0181, Co −0.0070, B +0.0000. That splits what two elements cause together equally between them, and would add up to the first part if second order were exact.", "Orbital moments are means over a site's atoms, projected on orthogonalised (Löwdin) atomic orbitals, in second variation, and positive where parallel to the atom's spin.", "As a magnet it has no easy axis, and so no magnetic hardness.", "The dipolar part is summed over the spin density of the run without spin–orbit coupling. It leaves out each atom's field on itself, taking an atom to be all the points that lie nearest to it. With touching spheres as the atoms, it would be +0.0009 meV per magnetic atom, in place of +0.0015.", "In its projected form, r²SCAN sees the spin density only along the direction that is being tested, so a tilt of the spins away from that direction has no exchange field. Symmetry lets the spins cant when they lie along some of these directions. The projected form leaves out the energy of that canting, which can exceed the whole anisotropy, and reverse its sign.", "The finest k-mesh has 4,000 points. The directions' energies are summed on it by tetrahedra, which have no smearing but converge more slowly with the k-mesh. The density, the spin and orbital moments and the elements' shares have a Gaussian smearing of 0.1 eV. The PAW data and the cutoff, of 561 eV, are the defaults of the DFT code."]}, "run_times": {"this_property": ["r²SCAN single point (10 atoms, 500 k-points, spin-polarised): 16 s on 4 vCPUs (Intel Xeon).", "NumPy and SciPy, dipolar sum over the spin density: 4 s on 4 vCPUs (Intel Xeon).", "r²SCAN single point with force-theorem magnetic anisotropy, continued from the converged state (10 atoms, 500 k-points, 4,000-point k-mesh for the non-self-consistent bands, spin-polarised): 2.9 min on 4 vCPUs (Intel Xeon).", "Together these used 13 vCPU-minutes."]}}